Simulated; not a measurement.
{"formula": "Fr(NH3)NH2", "space_group": "Pnma", "property": "relaxed structure and formation energy", "method": {"name": "r²SCAN", "program": "dft", "known_error": "On compounds other than oxides and halides in our tests, it missed measured formation enthalpies by 0.06 eV per atom and volumes by 1.6% on average."}, "notes": ["The values with spin–orbit coupling rest on a further run, with no atom moved. All the others leave it out.", "The hull is built from a list of measured and predicted phases of these elements, in the same method. Most of those were relaxed by a learned potential and then loosely by DFT, which in a few left the potential's cell as it was.", "The formation energy leaves out zero-point energy, which matters with so much hydrogen, and in our tests those of compounds rich in N–H bonds lay 0.06 to 0.19 eV per atom below their measured enthalpies.", "A label such as N1 counts that element's sites, in the structure's order.", "The formation energy is relative to bcc Fr (a calculated form, as the solid has never been made), N₂ molecules and H₂ molecules.", "Nearly all the compounds of Fr from which the hull is built are copies of like elements' compounds, so a missing competing phase is likelier than usual.", "Francium has no stable isotope, so this crystal is radioactive.", "The gap in r²SCAN is typically 20 to 30% too narrow, by our tests."], "structure": {"cell": {"a": 7.256, "b": 5.418, "c": 10.199}, "sites": [["Fr", "4c", 0.2171, 0.25, 0.072], ["N", "4c", 0.1407, 0.25, 0.3765], ["N", "4c", 0.4909, 0.25, 0.7445], ["H", "4c", 0.1253, 0.25, 0.4762], ["H", "4c", 0.131, 0.25, 0.7538], ["H", "4c", 0.2811, 0.25, 0.3662], ["H", "8d", 0.0504, 0.5955, 0.2962]], "relaxed_in": "r²SCAN", "before_relaxation": {"source": "a guess, made by putting other elements into another crystal's structure, with its cell estimated from like compounds, by learned potentials and a fit to DFT's volumes", "space_group": "Pnma", "cell": {"a": 7.234, "b": 5.364, "c": 10.006}, "sites": [["Fr", "4c", 0.2137, 0.25, 0.0679], ["N", "4c", 0.1422, 0.25, 0.3798], ["N", "4c", 0.4923, 0.25, 0.7373], ["H", "4c", 0.1261, 0.25, 0.4822], ["H", "4c", 0.1336, 0.25, 0.7596], ["H", "4c", 0.2843, 0.25, 0.3696], ["H", "8d", 0.0498, 0.5933, 0.291]]}}, "values": {"formation_energy_eV_per_atom": -0.368, "energy_above_hull_meV_per_atom": 0, "band_gap_eV": 2.69, "gap_is_direct": false, "least_direct_gap_eV": 2.72, "density_g_per_cm3": 4.24, "volume_Å3_per_atom": 12.53, "magnetic_order": "none", "formation_energy_with_spin_orbit_eV_per_atom": -0.368, "band_gap_with_spin_orbit_eV": 2.7, "least_direct_gap_with_spin_orbit_eV": 2.73, "dimensions_of_bonding": 3, "is_polar": false, "nearest_neighbours_Å": {"N–H": 1.02, "Fr–N": 3.12}, "neighbours": {"Fr": "10 N at 3.12 to 3.92 Å [1 more N at 4.21 Å]", "N1": "2 H at 1.02 Å (102° apart) and 4 Fr (1 at 3.12, 1 at 3.15 and 2 at 3.52 Å)", "N2": "3 H (1 at 1.02 and 2 at 1.03 Å) and 6 Fr at 3.57 to 3.92 Å", "H1": "1 N at 1.02 Å, facing 1 N at 3.01 Å (N–H···N 167°, beyond van der Waals contact)", "H2": "1 N at 1.02 Å, facing 1 N at 2.61 Å (N–H···N 179°)", "H3": "1 N at 1.02 Å", "H4": "1 N at 1.03 Å, facing 1 N at 2.15 Å (N–H···N 172°)"}, "lowest_mixture_of_other_formulas": [{"formula": "NH3", "space_group": "P2_13", "share_of_atoms": 0.5, "formation_energy_eV_per_atom": -0.34, "structure_is_from": "the Materials Project"}, {"formula": "FrNH2", "space_group": "P2_1/m", "share_of_atoms": 0.5, "formation_energy_eV_per_atom": -0.364, "structure_is_by_analogy": true}], "energy_above_that_mixture_meV_per_atom": -16}, "notes_on_the_results": {"notes": ["DFT reaches this structure both by itself and after a learned potential has taken the relaxation's first steps. No distortion of lower symmetry was looked for, except any that an order of spins or orbitals brings, so the crystal may be unstable against one.", "Another structure of this formula, one built by analogy with a form of CsN₂H₅, in space group Pnma too but with its atoms arranged differently, lies 16 meV per atom above the crystal.", "The relaxed crystal is itself among the listed phases, one built by analogy with a form of CsN₂H₅.", "No moments survive from a start with parallel spins.", "The band gap is indirect, from a point near k = (0.33, 0, 0) to Γ. At their nearest, the two edges' k-points lie 0.29 Å⁻¹ apart. The least direct gap lies at Γ. Here k is in the reciprocal axes of the conventional cell."]}, "run_times": {"relaxation_and_ground_state": ["The learned potential PET-MAD, first guess at the structure, which DFT may not use (32 atoms): 15 s on 4 vCPUs (AMD EPYC).", "r²SCAN single point, 2 runs (32 atoms): 23 s (18 k-points) and 68 s (24 k-points, spin-polarised) on 4 vCPUs (Intel Xeon).", "r²SCAN single point, 2 runs (32 atoms): 13 s (96 k-points) and 24 s (36 k-points, spin-polarised) on 16 vCPUs (Intel Xeon).", "r²SCAN relaxation, 3 runs (32 atoms): from 12 s (36 k-points, 2 steps) to 67 s (24 k-points, 12 steps) on 16 vCPUs, summing to 1.8 min.", "r²SCAN single point with band energies, 2 runs (32 atoms, 36 k-points): 10 s (bands at 19 k-points) and 15 s (bands at 53 k-points) on 16 vCPUs (Intel Xeon).", "r²SCAN+SOC single point with band energies (32 atoms, 18 k-points, bands at 13 k-points): 66 s on 16 vCPUs (Intel Xeon).", "Together these used 69 vCPU-minutes."]}}